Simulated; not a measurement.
{"material": "amorphous Hf₆₅Lu₁₅Al₁₂Ta₈ oxide", "family": "amorphous high-κ oxides", "design": {"base": "Hf", "second": "Al", "second_percent": 12, "third": "Ta", "third_percent": 8, "fourth": "Lu", "fourth_percent": 15, "nitrogen": 0}, "nominal_atomic_percent": {"Al": 4.13, "Hf": 22.38, "Lu": 5.16, "O": 65.58, "Ta": 2.75}, "method": "One cell of this glass, which learned potentials quenched from the melt and DFT then relaxed. One cell's values scatter about the glass's. Springs kept the hot anions from pairing. So fast a quench leaves more disorder than a real glass has, and the composition may really crystallise or unmix. VASP then calculated the cells in r²SCAN+rVV10 at one k-point, without spin. A cell counts as relaxed if no force is over 0.15 eV/Å. A learned potential proposes how the ions follow a strain or a field, and directions in which it slides are pinned. That can leave one cell's modulus a fifth too high. The moduli are Voigt's averages, an upper bound. Neighbours are counted within 1.32 times the cation's usual distance to its three nearest anions, and their means are over the cations. The mean bond length averages each kind of bond's median. The formation energy is from the elements' crystals and molecules, whose runs had their own cutoff and k-meshes, with no correction. The electrons' responses are plain r²SCAN's. The spectrum is of independent electrons on a finer mesh, with the empty bands raised by HSE06's shift. Tauc's line is fitted where α is 30,000 to 200,000 per cm, and no gap is given where it ends well below the cells' lowest transitions. The index is at 633 nm, from ε∞ in a finite field, with that spectrum's dispersion.", "check_against_measurements": {"summary": "Against measurements on dense films and bulk glasses of oxides and oxynitrides, this method's mean error, and its root-mean-square error in a change, were: density 1% low and 5% (45 cases); Young's modulus 18% low and 21% (29 cases); index 1% high and 3% (34 cases); dielectric constant κ 3% low and 37% (76 cases); Tauc gap 13% low and 23% (31 cases, and 1 with no value). Over amorphous materials of all sorts, they were 1% high and 2% for 50 bond lengths, and 1% high and 13% for 53 coordination numbers. No formation energy or thermal conductivity was compared.", "properties": {"density": {"bar": "met", "least_change_taken_as_resolved": "12%"}, "Young's modulus": {"bar": "missed, with an error in a change of 21% (23% among films), against a bar of 11% and 64% for predicting no change", "least_change_taken_as_resolved": "26%"}, "refractive index": {"bar": "missed, with an error in a change of 4.1% among films, against a bar of 3.5% and 19% for predicting no change", "least_change_taken_as_resolved": "7%"}, "dielectric constant κ": {"bar": "missed, with an error in a change of 37% (45% among films), against a bar of 15% and 90% for predicting no change", "least_change_taken_as_resolved": "57%"}, "Tauc gap": {"bar": "missed, with an error in a change of 23%, against a bar of 9% and 39% for predicting no change", "least_change_taken_as_resolved": "26%"}, "mean bond length": {"bar": "missed, with an error in a change of 2.7% among films, against a bar of 2% and 22% for predicting no change", "least_change_taken_as_resolved": "4%"}, "mean coordination number": {"bar": "missed, with an error in a change of 13% (15% among films), against a bar of 10% and 69% for predicting no change", "least_change_taken_as_resolved": "17%"}}}, "atoms_in_the_cell": {"Al": 4, "Hf": 22, "Lu": 5, "O": 65, "Ta": 3}, "density_g_per_cm3": 8.65, "youngs_modulus_gpa": 128.991, "mean_coordination": 6.059, "mean_bond_length_angstrom": 2.079, "formation_energy_ev_per_atom": -3.613, "static_dielectric_constant": 17.54, "refractive_index": 2.033, "tauc_gap_ev": 5.173, "bulk_modulus_gpa": 119.661, "shear_modulus_gpa": 48.848, "electronic_dielectric_constant": 4.015, "hse06_gap_between_levels_at_gamma_ev": 4.967, "failures": [], "structure_from_the_learned_potential": {"cubic_cell_side_angstrom": 10.79, "positions_angstrom": {"Al": [[9.436, 10.781, 8.105], [5.745, 4.417, 5.272], [10.158, 2.728, 6.592], [10.416, 7.42, 9.959]], "Hf": [[3.231, 8.709, 2.778], [8.981, 1.58, 0.515], [2.705, 5.908, 4.596], [0.547, 8.795, 5.237], [6.581, 9.804, 2.071], [0.859, 5.714, 7.243], [1.912, 0.658, 7.093], [6.23, 7.136, 4.636], [4.936, 6.447, 1.428], [2.464, 6.513, 10.18], [7.359, 3.824, 2.683], [4.788, 1.21, 3.992], [5.893, 6.019, 8.382], [10.526, 9.617, 1.937], [2.853, 3.441, 9.854], [3.51, 8.402, 7.456], [2.008, 2.952, 4.527], [5.777, 3.872, 10.593], [9.045, 7.951, 7.282], [7.367, 9.339, 9.601], [4.545, 2.551, 7.25], [7.491, 2.022, 5.952]], "Lu": [[6.605, 9.764, 5.956], [9.192, 4.685, 9.392], [2.073, 1.217, 1.654], [0.324, 4.365, 1.553], [1.293, 9.972, 9.926]], "O": [[5.679, 4.508, 1.809], [9.54, 8.871, 9.128], [9.892, 3.242, 10.762], [5.677, 5.948, 6.318], [8.955, 1.646, 7.351], [3.06, 0.046, 0.082], [7.884, 8.737, 0.774], [0.104, 0.506, 0.693], [0.646, 5.916, 0.1], [2.478, 6.842, 6.447], [3.274, 1.71, 5.762], [6.17, 10.644, 0.073], [4.084, 6.962, 8.759], [6.906, 5.242, 4.221], [8.954, 2.467, 2.518], [1.568, 7.943, 9.013], [9.683, 7.896, 2.758], [5.438, 1.3, 8.424], [2.741, 2.16, 8.263], [7.145, 4.475, 9.098], [10.276, 4.123, 7.569], [3.943, 10.232, 3.803], [0.247, 8.53, 0.395], [10.549, 7.114, 6.023], [1.729, 9.871, 2.197], [5.369, 9.394, 8.906], [2.073, 9.601, 6.205], [0.406, 0.418, 8.422], [3.042, 7.296, 1.15], [1.953, 4.992, 8.795], [6.385, 2.84, 4.226], [0.709, 1.843, 5.919], [7.319, 7.447, 8.498], [8.567, 0.373, 9.763], [5.732, 0.954, 5.88], [4.441, 2.28, 10.611], [5.002, 8.64, 1.643], [6.008, 0.819, 2.539], [0.62, 2.036, 3.287], [8.833, 0.07, 2.218], [5.912, 6.124, 10.539], [8.199, 0.443, 4.865], [6.29, 3.461, 6.682], [10.09, 6.472, 8.438], [8.988, 6.519, 10.705], [1.834, 7.718, 3.953], [3.101, 10.27, 8.408], [3.306, 2.203, 3.117], [1.42, 4.537, 5.726], [4.942, 8.461, 6.114], [8.933, 5.136, 2.21], [7.743, 7.811, 5.77], [10.642, 10.286, 3.978], [7.845, 9.926, 7.652], [4.624, 4.086, 8.647], [6.546, 9.072, 3.92], [6.78, 6.939, 2.434], [4.326, 6.791, 3.605], [1.771, 4.688, 3.24], [3.683, 4.977, 0.183], [7.287, 2.864, 0.678], [1.663, 2.991, 0.573], [3.97, 4.221, 5.085], [9.194, 2.817, 5.051], [10.094, 9.619, 6.634]], "Ta": [[9.611, 1.192, 3.797], [4.653, 0.214, 9.773], [8.502, 6.961, 1.682]]}}, "structure_relaxed_by_dft": {"cubic_cell_side_angstrom": 10.762, "positions_angstrom": {"Al": [[9.42, 10.747, 8.093], [5.774, 4.409, 5.269], [10.124, 2.713, 6.584], [10.385, 7.387, 9.943]], "Hf": [[3.225, 8.67, 2.756], [8.951, 1.56, 0.527], [2.726, 5.883, 4.614], [0.531, 8.76, 5.206], [6.557, 9.812, 2.06], [0.851, 5.699, 7.227], [1.904, 0.648, 7.058], [6.23, 7.118, 4.606], [4.912, 6.411, 1.425], [2.464, 6.506, 10.139], [7.349, 3.804, 2.679], [4.799, 1.252, 3.962], [5.872, 5.995, 8.361], [10.47, 9.589, 1.935], [2.838, 3.436, 9.827], [3.5, 8.392, 7.423], [1.989, 2.935, 4.515], [5.771, 3.852, 10.567], [9.03, 7.929, 7.26], [7.343, 9.306, 9.565], [4.494, 2.612, 7.182], [7.454, 2.008, 5.993]], "Lu": [[6.568, 9.737, 5.947], [9.179, 4.663, 9.387], [2.083, 1.204, 1.666], [0.313, 4.342, 1.573], [1.268, 9.949, 9.903]], "O": [[5.668, 4.481, 1.804], [9.528, 8.858, 9.111], [9.877, 3.213, 10.759], [5.679, 5.938, 6.293], [8.94, 1.632, 7.355], [3.064, 0.027, 0.084], [7.884, 8.733, 0.787], [0.09, 0.494, 0.693], [0.627, 5.892, 0.086], [2.481, 6.804, 6.455], [3.232, 1.681, 5.732], [6.13, 10.594, 0.052], [4.075, 6.958, 8.738], [6.929, 5.224, 4.209], [8.939, 2.465, 2.523], [1.551, 7.918, 8.97], [9.666, 7.869, 2.792], [5.408, 1.356, 8.373], [2.727, 2.161, 8.229], [7.126, 4.456, 9.076], [10.255, 4.107, 7.554], [3.972, 10.243, 3.695], [0.238, 8.485, 0.411], [10.526, 7.084, 6.007], [1.703, 9.825, 2.205], [5.369, 9.403, 8.792], [2.07, 9.566, 6.173], [0.401, 0.437, 8.397], [3.022, 7.288, 1.14], [1.944, 4.979, 8.78], [6.37, 2.845, 4.245], [0.668, 1.805, 5.875], [7.3, 7.43, 8.47], [8.534, 0.365, 9.742], [5.685, 0.96, 5.864], [4.423, 2.264, 10.568], [5.005, 8.589, 1.635], [6.052, 0.882, 2.521], [0.615, 2.037, 3.262], [8.779, 0.071, 2.227], [5.895, 6.096, 10.507], [8.153, 0.438, 4.874], [6.296, 3.475, 6.696], [10.062, 6.458, 8.415], [8.937, 6.509, 10.666], [1.857, 7.683, 3.972], [3.086, 10.259, 8.378], [3.307, 2.239, 3.103], [1.424, 4.505, 5.724], [4.895, 8.415, 6.041], [8.914, 5.115, 2.189], [7.725, 7.795, 5.761], [10.599, 10.26, 3.973], [7.843, 9.901, 7.626], [4.596, 4.104, 8.629], [6.547, 9.053, 3.894], [6.763, 6.9, 2.423], [4.326, 6.747, 3.588], [1.794, 4.68, 3.253], [3.668, 4.968, 0.19], [7.277, 2.846, 0.674], [1.67, 2.981, 0.576], [3.991, 4.17, 5.158], [9.142, 2.813, 5.062], [10.091, 9.599, 6.621]], "Ta": [[9.571, 1.192, 3.82], [4.63, 0.245, 9.706], [8.481, 6.955, 1.681]]}}, "run_times": ["melt and quench on the learned potential PET-MAD-S 1.6 (with VASP's single points, to correct its pressure), 6 runs (99 to 101 atoms): 9,806 to 13,477 s each on 4 vCPUs (AMD EPYC).", "r²SCAN+rVV10 relaxation in VASP, 6 runs (99 to 101 atoms): 978 to 4,773 s each on 16 vCPUs (AMD EPYC, Intel Xeon).", "r²SCAN response to a field in VASP, 4 runs (99 to 101 atoms): 2,357 to 3,168 s each on 16 vCPUs (AMD EPYC).", "r²SCAN+rVV10 force constants in VASP, 4 runs (99 to 101 atoms): 610 to 1,443 s each on 16 vCPUs (AMD EPYC).", "r²SCAN+rVV10 elastic constants in VASP, 6 runs (99 to 101 atoms): 1,210 to 2,016 s each on 16 vCPUs (AMD EPYC, Intel Xeon).", "HSE06 levels in VASP, 4 runs (99 to 101 atoms): 307 to 602 s each on 16 vCPUs (AMD EPYC).", "r²SCAN optical spectrum in VASP, 4 runs (99 to 101 atoms): 913 to 1,335 s each on 16 vCPUs (AMD EPYC)."]}